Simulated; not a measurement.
{"formula": "Sc4NiRh3", "space_group": "P4/mmm", "property": "optical response and colour of a metal", "method": {"name": "r²SCAN", "program": "dft", "known_error": "In our tests on 21 metals, its reflectance near 633 nm missed the measured one by 4 percentage points in the median, but by 19 to 28 in copper, TiN and AuAl₂, and in an earlier test by 38 in VN."}, "notes": ["The spectrum is that of independent particles, without local fields or spin–orbit coupling. The free electrons' damping isn't calculated, but taken as 0.1 eV. The transitions between bands are smeared by 0.1 eV, and their lifetimes, which would smooth peaks and dips, are left out.", "A reflectance is a flat surface's at normal incidence, and the colour is that of its mirror reflection in daylight. They and ε are means over polarisations. The film is free-standing and has that mean ε, and the sunlight is AM1.5G. The sphere is far smaller than the wavelength, and a value for a range is a mean over photon energy. The dip is the lowest clear local minimum from 390 to 750 nm, and its place is only rough.", "The lowest plasmon is taken as the first energy at which ε₁ rises through zero with an ε₂ under 2, or under 5 if that zero is sharp. The strongest peak of energy loss can lie far higher. Over 8 eV ε₁ often grazes zero, so the plasmon can be many eV wide, and another zero could have counted. Its energy hasn't been tested against measurement."], "structure": {"cell": {"a": 3.187, "c": 12.85}, "sites": [["Sc", "2g", 0, 0, 0.1212], ["Sc", "2g", 0, 0, 0.3736], ["Ni", "1c", 0.5, 0.5, 0], ["Rh", "1d", 0.5, 0.5, 0.5], ["Rh", "2h", 0.5, 0.5, 0.2469]], "relaxed_in": "r²SCAN", "starting_structure": "a calculated one from the Alexandria database"}, "values": {"unscreened_plasma_energy_of_free_electrons_eV": 4.52, "least_unscreened_plasma_energy_over_polarisations_eV": 3.96, "polarisation_of_plasmon_and_onset": "along c", "lowest_plasmon_eV": 11.34, "interband_onset_eV": null, "reflectance_percent": {"450 nm": 30, "550 nm": 41, "633 nm": 56, "650 nm": 57}, "permittivity_at_633_nm": {"ε1": -5.1, "ε2": 9.7}, "dip_in_reflectance": {"wavelength_nm": 440, "reflectance_percent": 30}, "interband_ε2": {"0.5 eV": 84, "0.75 eV": 49, "1 eV": 29, "1.25 eV": 21, "1.5 eV": 14, "2 eV": 9.0, "3 eV": 7.6, "5 eV": 13}, "plasmonic_quality_−ε1/ε2_at_633_nm": 0.53, "colour_CIELAB": {"L*": 71, "a*": 10, "b*": 16, "C*": 19}, "sunlight_absorbed_by_an_opaque_piece_percent": 41, "daylight_through_a_10_nm_film_percent": 48, "width_of_hyperbolic_range_eV": 0.0, "absorption_of_a_small_sphere_in_water_um2_per_um3": {"400 to 700 nm": 22, "700 to 1350 nm": 6.2}, "mean_interband_ε2_from_800_to_2500_nm": 35}, "ground_state": {"method": "r²SCAN", "program": "dft", "energy_above_hull_meV_per_atom": 7, "magnetic_order": "none"}, "notes_on_the_results": {"notes": ["The free electrons' plasma energy is 4.52 eV (4.0 across c and 5.5 along c). The plasmon is given for light polarised along c, where the crystal conducts best. That polarisation's ε₁ first rises through zero at 2.32 eV, but with an ε₂ of 6.4 that is too damped to count as a plasmon. The lowest zero that is sharp, or has little loss, is the plasmon at 11.34 eV.", "Up to 8 eV, the mean ε₂ of the transitions between bands has a local peak of 19 at 4.4 eV. For light polarised along c, the ε₂ of the transitions between bands is already over 1 at 0.3 eV, the lowest energy that is looked at, so no onset is given. A clear window, in which it stays under 1 just above the plasmon, is looked for only where the plasmon lies under 5 eV.", "Between 0.5 and 5 eV, a small sphere of it in water absorbs with its most prominent peak at 2.26 eV, where its cross-section for each volume is 31 μm² per μm³ and ε is −0.89 + 6.6i for the polarisation that absorbs most. By 5 eV that cross-section has risen further, to 41. The sphere's plasmon needs ε₁ near −3.5 and a small ε₂.", "From 4.44 eV to 4.50 eV, ε₁ is negative for one polarisation and positive for another. But to count as hyperbolic it has to be larger in size than ε₂ in both, and no such range is 0.05 eV wide. Within that stretch it comes nearest at 4.47 eV, where ε is −0.64 + 19i across c and 0.57 + 20i along c."]}, "run_times": {"this_property": ["r²SCAN single point with independent-particle optics (8 atoms, 484 k-points, 80 empty bands): 40 min on 4 vCPUs (AMD EPYC)."]}}